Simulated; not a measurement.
{"formula": "Li5ThP3", "space_group": "Cmcm", "property": "electric field gradients and quadrupole couplings", "method": {"name": "r²SCAN", "program": "dft", "known_error": "In our tests on 74 crystals, 83 quadrupole couplings of various elements lay typically 10% from the measured ones, and within 25% four times in five, though small ones can be far off."}, "notes": ["The gradients are for atoms at rest. Vzz is the tensor's principal value of largest size. A coupling is the size of eQVzz/h, for the isotope's tabulated quadrupole moment Q (Stone, IAEA, INDC(NDS)-0833, 2021). A site's number counts its element's sites in the structure's order.", "Spin–orbit coupling is left out, which can move the gradients at and beside Th. In our tests it moved some heavy elements' by next to nothing, and Bi's in Bi₂Se₃ by over half.", "We haven't compared a gradient at Th with measurement, so the known error doesn't cover it."], "structure": {"cell": {"a": 3.925, "b": 13.285, "c": 11.463}, "sites": [["Li", "4a", 0, 0, 0], ["Li", "8f", 0, 0.1905, 0.045], ["Li", "8f", 0, 0.4427, 0.6383], ["Th", "4c", 0, 0.807, 0.25], ["P", "4c", 0, 0.1327, 0.25], ["P", "8f", 0, 0.374, 0.0757]], "relaxed_in": "r²SCAN", "starting_structure": "a calculated one from the Alexandria database"}, "values": {"sites": {"Li1": {"Vzz_1e21_V_per_m2": 0.23, "asymmetry": 0.14, "Vzz_axis": "at 44° to its shortest bond (to Li)", "isotope": "7Li", "quadrupole_coupling_size_MHz": 0.219, "highest_NQR_line_MHz": 0.11}, "Li2": {"Vzz_1e21_V_per_m2": -0.056, "asymmetry": 0.14, "Vzz_axis": "at 59° to its shortest bond (to P)", "isotope": "7Li", "quadrupole_coupling_size_MHz": 0.054, "highest_NQR_line_MHz": 0.027}, "Li3": {"Vzz_1e21_V_per_m2": -0.074, "asymmetry": 0.78, "Vzz_axis": "towards a neighbouring P", "isotope": "7Li", "quadrupole_coupling_size_MHz": 0.072, "highest_NQR_line_MHz": 0.039}, "Th": {"Vzz_1e21_V_per_m2": -38.9, "asymmetry": 0.63, "isotope": "229Th", "quadrupole_coupling_size_MHz": 2923, "highest_NQR_line_MHz": 822}, "P1": {"Vzz_1e21_V_per_m2": -1.29, "asymmetry": 0.03}, "P2": {"Vzz_1e21_V_per_m2": 1.59, "asymmetry": 0.53}}}, "ground_state": {"method": "r²SCAN", "program": "dft", "energy_above_hull_meV_per_atom": 50, "magnetic_order": "none"}, "notes_on_the_results": {"notes": ["The remaining notes are on the crystal's structure and ground state.", "At its size, the gap in r²SCAN is typically 20 to 40% too narrow, by our tests, and can be under half the real one."]}, "run_times": {"this_property": ["r²SCAN single point with electric field gradients (18 atoms, 180 k-points): 29 s on 4 vCPUs (Intel Xeon)."]}}